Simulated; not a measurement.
{"material": "amorphous SiO₂/largely crystalline HfO₂ with an oxide layer of 75% W and 25% Lu", "family": "dipole layers between amorphous silica and largely crystalline hafnia", "design": {"dopant": "Lu", "codopant": "W", "share": 75}, "added_cations_1e14_per_cm2": {"Lu": 1.81, "W": 5.44}, "method": "Learned potentials made this structure. NEP89 quenched the two films, and PET-MAD relaxed them, and then, with every mass set to 25 u, melted the middle of the stack at 5000 K, held it at 3200 K for 4.5 ps, cooled it to 1400 K in 9 ps and then to 100 K, and relaxed it. r²SCAN at 500 eV (PAW, Γ point, dipole correction) then relaxed it for up to 12 steps, towards 0.12 eV/Å. Atoms tagged 0 stayed where the potentials put them, and those tagged 2 moved as one body. The undoped stacks' and crystalline oxides' values were calculated beforehand in the DFT code, with the same PAW files. A threshold shift is the vacuum step of a blank, which is the same stack with a layer of HfO₂, less this stack's.", "check_against_measurements": "This method missed its check: for six elements, differences between mean shifts were 0.32 V off, where 0.25 was allowed and predicting no change gives 0.44. That supports a large change's direction, and not its size. The other quantities are unchecked. No measured shift was compared for Lu. No measured shift was compared for W.", "limits": "There is no silicon channel, gate metal or fixed charge, and the layer was put at the interface by hand. The potentials have no explicit long-range electrostatics. PET-MAD's energies favour large dipoles more than r²SCAN's do, so it probably exaggerates differences between layers. The slab's free faces can set its gap. The melt's height is fixed by an assumed volume for each oxide, which the added thickness mostly repeats.", "note": "This is one small glass. Its step scatters from glass to glass by 0.6 to 1.2 V, depending on the layer, so only the mean of many is a prediction. A state's shares are as the DFT code divides it among the atoms, and another division would give other shares.", "zero_of_the_shifts": "The blank only adds HfO₂ to HfO₂, which should shift nothing, yet its vacuum step lies 0.26 ± 0.05 V from that of the stack with no layer, for an unknown cause. So the zero of these shifts is unsure by about that much, and those from the blank were mostly more negative than the measured ones. This layer's mean shift is negative from the blank and positive from the stack with no layer, so the calculation doesn't show which way it moves a threshold.", "threshold_shift_of_all_cells_V": {"mean": -0.038, "standard_error": 0.074, "cells": 126, "mean_from_the_stack_with_no_layer": 0.243}, "r2SCAN": {"vacuum_step_hafnia_less_silica_eV": -1.776, "slab_gap_eV": 3.438, "highest_filled_state_shares": {"O": 0.95, "Si": 0.01, "Hf": 0.03, "W": 0.01, "Lu": 0.01}, "lowest_empty_state_shares": {"O": 0.39, "Si": 0.02, "Hf": 0.02, "W": 0.58, "Lu": 0.0}, "threshold_shift_V": -0.12, "largest_force_left_eV_per_angstrom": 0.075, "dopants": {"Lu": {"effective_coordination_number": 5.71, "oxygen_bond_angstrom": 2.255, "share_of_its_oxygens_on_Si": 0.09, "share_of_its_oxygens_on_Hf": 0.45}, "W": {"effective_coordination_number": 4.67, "oxygen_bond_angstrom": 1.845, "share_of_its_oxygens_on_Si": 0.36, "share_of_its_oxygens_on_Hf": 0.29}}, "Si_O_Si_bridges": 43, "oxygens_on_one_Si": 10, "O_O_bonds": 0}, "structure_from_the_learned_potentials": {"cell_angstrom": [10.5, 10.5, 30.0], "elements": "O O O O Si Si O Si Si Si Si O O Si O O O O Si O O O Si O O O Si Si O Si Si Si Si O O O O Si O O O Si O Si O O O O Si O O O O O O Si Si O Si O O O O O Si O O O O Si O O Hf O O O O O O O O O O O O O O Hf O Hf O Hf O O Hf O O O O O Hf Hf O Hf O O O O O Hf O Hf Hf Hf O Hf O Hf O Hf O O O O O O Hf Hf Hf O Hf O O O Hf Hf Hf O O O O Hf Hf O W O O O Lu O O Lu O O O O O O O O W O W O O W W O O O O O W", "tags": "11100110101111110100100100100100010101110111101110000011010011101010010111211112112221122211221212112121222222211222121212121112221211212112111211111111111111111111111111111", "positions_angstrom": [[1.697, 3.244, 10.598], [6.45, 7.546, 15.312], [1.505, 0.794, 15.588], [1.158, 9.436, 7.165], [10.282, 9.322, 7.972], [7.778, 7.478, 11.185], [0.618, 1.1, 19.058], [3.871, 9.848, 6.48], [1.065, 1.696, 14.268], [7.702, 5.45, 6.431], [3.87, 0.218, 9.382], [4.284, 6.767, 10.947], [1.165, 5.891, 10.848], [0.308, 7.066, 11.579], [4.948, 9.834, 10.168], [0.834, 3.19, 14.815], [6.388, 6.367, 6.232], [0.413, 0.906, 11.032], [8.786, 3.986, 8.824], [4.925, 8.612, 6.31], [10.276, 4.472, 9.166], [4.45, 1.598, 8.801], [5.206, 7.167, 6.992], [9.314, 9.799, 12.043], [5.641, 7.363, 8.558], [8.546, 9.056, 5.392], [4.181, 6.703, 12.577], [4.771, 2.083, 7.288], [7.656, 3.997, 5.696], [1.241, 4.63, 9.818], [1.164, 9.407, 5.554], [3.706, 4.853, 7.888], [9.131, 0.048, 5.794], [4.844, 4.971, 9.092], [3.899, 6.18, 6.952], [8.154, 3.367, 10.201], [9.299, 10.493, 7.424], [7.455, 2.359, 11.276], [6.649, 9.161, 17.327], [4.98, 7.944, 13.225], [9.624, 7.906, 7.511], [0.066, 9.825, 11.032], [2.697, 6.81, 13.178], [8.902, 0.361, 13.202], [6.867, 1.08, 10.462], [0.422, 7.996, 5.145], [2.816, 0.757, 10.492], [6.815, 6.281, 10.619], [5.397, 6.342, 9.814], [3.931, 3.467, 7.056], [6.352, 2.299, 7.156], [4.395, 0.877, 6.244], [0.125, 0.099, 5.088], [2.744, 9.601, 5.295], [7.333, 8.856, 10.434], [1.774, 1.747, 11.254], [9.46, 7.758, 5.875], [1.009, 8.558, 11.452], [7.792, 2.586, 6.502], [8.871, 6.288, 5.655], [6.408, 3.311, 12.101], [6.23, 10.044, 12.487], [9.32, 7.07, 10.916], [8.246, 1.367, 5.512], [6.364, 10.084, 10.888], [8.867, 2.793, 7.713], [1.924, 1.799, 12.884], [2.251, 5.004, 8.586], [7.91, 5.144, 8.036], [1.432, 6.883, 14.183], [3.472, 9.816, 8.067], [10.264, 9.454, 9.523], [1.926, 2.595, 19.683], [3.225, 6.059, 21.145], [1.508, 9.463, 24.909], [8.45, 7.778, 19.285], [1.499, 8.237, 15.116], [0.991, 5.273, 17.634], [5.88, 7.669, 19.14], [6.75, 5.965, 24.912], [3.224, 9.393, 21.242], [8.319, 1.706, 12.494], [1.822, 7.713, 23.092], [9.565, 9.468, 24.86], [9.562, 5.972, 24.867], [4.769, 5.257, 13.047], [4.207, 4.162, 15.42], [5.602, 0.715, 24.481], [4.352, 4.222, 22.899], [8.194, 5.969, 23.39], [3.08, 0.766, 19.448], [4.513, 7.77, 20.767], [4.352, 0.716, 22.894], [7.078, 4.217, 23.096], [5.498, 7.334, 17.116], [7.077, 0.717, 23.096], [0.946, 4.525, 20.022], [4.308, 5.975, 24.857], [8.4, 4.318, 19.126], [9.221, 5.064, 15.989], [5.606, 4.217, 24.484], [4.642, 0.743, 20.724], [7.076, 7.717, 23.099], [4.69, 4.088, 20.891], [1.825, 0.715, 23.092], [9.604, 0.717, 22.906], [9.564, 2.467, 24.861], [6.751, 9.467, 24.912], [1.823, 4.219, 23.087], [2.94, 9.465, 23.376], [4.309, 9.468, 24.849], [9.688, 0.799, 20.674], [2.19, 6.006, 19.235], [0.36, 0.715, 24.487], [9.604, 4.219, 22.907], [5.602, 7.716, 24.485], [0.803, 7.368, 19.717], [0.36, 4.216, 24.488], [4.022, 0.611, 16.662], [0.358, 7.714, 24.49], [6.815, 3.768, 14.922], [1.506, 5.962, 24.91], [8.422, 9.53, 21.219], [1.507, 2.469, 24.903], [3.231, 7.89, 19.191], [8.457, 2.402, 21.246], [1.95, 9.528, 19.456], [2.943, 5.967, 23.379], [8.192, 9.467, 23.388], [4.31, 2.468, 24.848], [7.38, 6.046, 19.455], [6.751, 2.466, 24.908], [1.399, 9.623, 17.497], [5.873, 5.726, 20.742], [8.194, 2.466, 23.387], [9.766, 7.908, 20.821], [2.941, 2.468, 23.374], [0.445, 9.634, 20.815], [5.441, 3.348, 17.71], [9.605, 7.714, 22.906], [8.769, 5.978, 21.184], [9.626, 4.025, 20.79], [7.167, 9.471, 19.416], [4.352, 7.715, 22.896], [2.634, 9.612, 15.764], [4.681, 2.188, 13.833], [7.562, 7.675, 12.789], [5.684, 2.443, 20.718], [10.289, 0.671, 17.243], [3.178, 2.516, 21.294], [1.306, 5.616, 15.147], [7.657, 3.74, 17.002], [8.711, 0.241, 18.878], [6.994, 1.57, 16.621], [3.907, 8.488, 16.484], [3.262, 9.972, 14.228], [5.731, 0.404, 18.812], [5.764, 9.499, 20.934], [10.142, 0.94, 14.055], [2.421, 3.021, 17.378], [3.916, 4.038, 17.159], [0.441, 2.396, 21.077], [5.517, 3.665, 13.716], [5.782, 10.045, 15.134], [6.74, 5.755, 17.538], [5.779, 0.303, 16.868], [0.304, 4.369, 16.233], [3.841, 5.886, 17.526], [8.109, 9.907, 14.248], [0.157, 6.839, 13.178], [9.938, 2.834, 17.019], [3.434, 4.163, 19.308], [6.524, 8.784, 13.942]]}, "structure_after_r2SCAN": {"cell_angstrom": [10.5, 10.5, 30.0], "elements": "O O O O Si Si O Si Si Si Si O O Si O O O O Si O O O Si O O O Si Si O Si Si Si Si O O O O Si O O O Si O Si O O O O Si O O O O O O Si Si O Si O O O O O Si O O O O Si O O Hf O O O O O O O O O O O O O O Hf O Hf O Hf O O Hf O O O O O Hf Hf O Hf O O O O O Hf O Hf Hf Hf O Hf O Hf O Hf O O O O O O Hf Hf Hf O Hf O O O Hf Hf Hf O O O O Hf Hf O W O O O Lu O O Lu O O O O O O O O W O W O O W W O O O O O W", "tags": "11100110101111110100100100100100010101110111101110000011010011101010010111211112112221122211221212112121222222211222121212121112221211212112111211111111111111111111111111111", "positions_angstrom": [[1.742, 3.187, 10.515], [6.63, 7.559, 15.233], [1.682, 0.82, 15.477], [1.158, 9.436, 7.165], [10.282, 9.322, 7.972], [7.871, 7.432, 11.103], [0.784, 1.164, 18.885], [3.871, 9.848, 6.48], [1.185, 1.721, 14.192], [7.702, 5.45, 6.431], [3.935, 0.189, 9.369], [4.336, 6.803, 10.893], [1.223, 5.806, 10.875], [0.384, 7.025, 11.541], [5.065, 9.82, 10.091], [0.949, 3.221, 14.707], [6.388, 6.367, 6.232], [0.502, 0.862, 10.996], [8.786, 3.986, 8.824], [4.925, 8.612, 6.31], [10.284, 4.46, 9.158], [4.45, 1.598, 8.801], [5.206, 7.167, 6.992], [9.446, 9.755, 12.047], [5.641, 7.363, 8.558], [8.546, 9.056, 5.392], [4.273, 6.71, 12.515], [4.771, 2.083, 7.288], [7.656, 3.997, 5.696], [1.254, 4.589, 9.8], [1.164, 9.407, 5.554], [3.706, 4.853, 7.888], [9.131, 0.048, 5.794], [4.862, 4.956, 9.076], [3.899, 6.18, 6.952], [8.2, 3.367, 10.205], [9.299, 10.493, 7.424], [7.534, 2.302, 11.23], [6.791, 9.206, 17.188], [5.107, 7.921, 13.174], [9.624, 7.906, 7.511], [0.164, 9.782, 11.004], [2.8, 6.835, 13.119], [9.024, 0.344, 13.17], [7.016, 1.031, 10.365], [0.422, 7.996, 5.145], [2.907, 0.691, 10.512], [6.869, 6.25, 10.575], [5.439, 6.322, 9.787], [3.931, 3.467, 7.056], [6.352, 2.299, 7.156], [4.395, 0.877, 6.244], [0.125, 0.099, 5.088], [2.744, 9.601, 5.295], [7.455, 8.812, 10.343], [1.855, 1.712, 11.198], [9.46, 7.758, 5.875], [1.109, 8.501, 11.365], [7.792, 2.586, 6.502], [8.871, 6.288, 5.655], [6.428, 3.199, 12.023], [6.376, 10.014, 12.392], [9.408, 7.005, 10.855], [8.246, 1.367, 5.512], [6.492, 10.046, 10.789], [8.867, 2.793, 7.713], [2.033, 1.806, 12.813], [2.251, 5.004, 8.586], [7.91, 5.144, 8.036], [1.54, 6.908, 14.121], [3.472, 9.816, 8.067], [10.264, 9.436, 9.519], [2.107, 2.631, 19.521], [3.431, 6.096, 20.983], [1.728, 9.506, 24.738], [8.653, 7.822, 19.109], [1.61, 8.271, 15.034], [1.103, 5.322, 17.546], [6.092, 7.705, 19.007], [6.97, 6.008, 24.74], [3.422, 9.432, 21.079], [8.416, 1.67, 12.445], [2.042, 7.756, 22.921], [9.785, 9.511, 24.688], [9.782, 6.015, 24.695], [4.866, 5.248, 12.916], [4.309, 4.247, 15.272], [5.823, 0.758, 24.309], [4.572, 4.265, 22.728], [8.414, 6.011, 23.218], [3.254, 0.804, 19.294], [4.716, 7.814, 20.606], [4.572, 0.758, 22.723], [7.298, 4.26, 22.925], [5.65, 7.362, 16.999], [7.297, 0.759, 22.924], [1.152, 4.577, 19.907], [4.528, 6.018, 24.686], [8.599, 4.362, 18.964], [9.366, 5.093, 15.862], [5.826, 4.26, 24.312], [4.837, 0.795, 20.546], [7.296, 7.76, 22.927], [4.883, 4.127, 20.713], [2.045, 0.758, 22.92], [9.824, 0.76, 22.734], [9.784, 2.509, 24.689], [6.971, 9.51, 24.74], [2.043, 4.262, 22.915], [3.16, 9.507, 23.204], [4.529, 9.511, 24.678], [9.882, 0.848, 20.499], [2.376, 6.048, 19.085], [0.58, 0.758, 24.315], [9.824, 4.262, 22.735], [5.822, 7.759, 24.313], [1.023, 7.435, 19.587], [0.58, 4.259, 24.316], [4.152, 0.623, 16.542], [0.578, 7.757, 24.319], [6.918, 3.807, 14.794], [1.726, 6.004, 24.739], [8.614, 9.573, 21.051], [1.727, 2.512, 24.732], [3.45, 7.931, 19.029], [8.663, 2.447, 21.076], [2.143, 9.548, 19.308], [3.163, 6.01, 23.207], [8.412, 9.51, 23.217], [4.53, 2.51, 24.677], [7.585, 6.084, 19.29], [6.971, 2.509, 24.736], [1.57, 9.645, 17.37], [6.079, 5.747, 20.577], [8.414, 2.509, 23.215], [9.956, 7.958, 20.646], [3.162, 2.511, 23.202], [0.629, 9.688, 20.645], [5.568, 3.362, 17.52], [9.825, 7.756, 22.734], [8.969, 6.028, 21.02], [9.826, 4.073, 20.624], [7.346, 9.512, 19.261], [4.572, 7.758, 22.725], [2.795, 9.631, 15.64], [4.747, 2.195, 13.854], [7.686, 7.653, 12.708], [5.885, 2.491, 20.556], [10.431, 0.688, 17.091], [3.385, 2.556, 21.124], [1.478, 5.628, 15.074], [7.806, 3.755, 16.856], [8.888, 0.267, 18.713], [7.164, 1.585, 16.463], [4.064, 8.492, 16.334], [3.378, 9.954, 14.079], [5.907, 0.452, 18.671], [5.956, 9.541, 20.789], [10.254, 0.955, 14.022], [2.527, 3.089, 17.229], [4.044, 4.084, 17.008], [0.642, 2.436, 20.918], [5.591, 3.659, 13.631], [5.897, 10.071, 15.004], [6.887, 5.764, 17.41], [5.922, 0.338, 16.71], [0.446, 4.4, 16.137], [4.002, 5.925, 17.397], [8.23, 9.889, 14.211], [0.243, 6.85, 13.147], [10.056, 2.859, 16.897], [3.61, 4.194, 19.14], [6.66, 8.765, 13.846]]}, "run_times": ["melt and quench of 2 cells with the learned potential PET-MAD, 64 runs (173 atoms): 2,756 to 6,761 s each on 4 vCPUs (AMD EPYC, Intel Xeon).", "r²SCAN relaxation, 127 runs (173 atoms): 136 to 1,190 s each on 16 vCPUs (AMD EPYC, Intel Xeon).", "HSE06 single point, 4 runs (173 atoms): 491 to 932 s each on 16 vCPUs (AMD EPYC, Intel Xeon)."]}